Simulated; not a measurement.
{"formula": "In2AsP", "space_group": "P-4m2", "property": "vacancy", "of": {"defect": "P vacancy", "charge": 0}, "method": {"name": "r²SCAN+rVV10 supercell, relaxed in a fixed cell", "program": "dft", "known_error": "In 25 pure metals the vacancy's energy was 0.3 eV from the measured one on average and up to 1.1 eV off, and five vacancies other than O's in compounds with a gap were 0.2 to 1.1 eV too low; no alloy or metallic compound was checked, and of magnetic compounds only two oxides, whose O vacancies were 0.3 and 0.9 eV too high."}, "notes": ["It is in a supercell of 64 atoms that repeats every 12.0 Å.", "In the compound the chemical potential of P is at most its element's, and wherever it is lower, the vacancy costs less by as much.", "This functional tends to spread electrons that may really be localised, with a distortion and a deep level, and no starting structure was made to localise one.", "Only the neutral defect was calculated, though in a crystal with a gap a charged one may cost less."], "caution": "Some of these results are doubtful; see the notes after them.", "values": {"formation_energy_with_its_atom_put_in_its_element_eV": 2.95, "element_as": "black P (space group Cmce; measured enthalpies usually start from red P or else from white P, which lies higher)", "change_of_net_moment_muB": null}, "structure": {"cell": {"a": 4.231, "c": 5.98}, "sites": [["In", "2g", 0, 0.5, 0.2578], ["As", "1a", 0, 0, 0], ["P", "1c", 0.5, 0.5, 0.5]], "relaxed_in": "r²SCAN+rVV10", "starting_structure": "a calculated one from the Materials Project"}, "ground_state": {"method": "r²SCAN+rVV10", "program": "dft", "energy_above_hull_meV_per_atom": 5, "magnetic_order": "none"}, "notes_on_the_results": {"notes": ["Relaxing moves the nearest atoms: 4 In by 0.28 Å inwards on average.", "It has no moment in this cell, where both spins share an odd number of electrons equally, though a lone vacancy would have at least one unpaired. The crystal's gap in r²SCAN+rVV10 is 0.57 eV, and the vacancy leaves 1.0 electrons in the conduction band or near it. Electrons or holes crowd the band of so small a cell, and an estimate of that, 0.11 eV, has been taken off the energy. Even so, the vacancy's energy can lie 0.5 eV from a lone one's.", "A learned potential (PET-OMat) gave DFT its first guess, and found no other low minimum by pushing the atoms around this vacancy. From the undistorted crystal, DFT reached the same energy.", "The remaining notes are on the crystal's structure and ground state.", "At its size, the gap in r²SCAN+rVV10 is typically 20 to 40% too narrow, by our tests, and can be under half the real one."]}, "run_times": {"this_property": ["The learned potential PET-OMat, relaxations of a supercell with a vacancy (63 atoms, 1 defect position): 34 s on 16 vCPUs (AMD EPYC).", "r²SCAN+rVV10 relaxation in a fixed cell, 3 runs (9 k-points): from 32 s (64 atoms, 4 steps) to 53 s (63 atoms, 5 steps) on 16 vCPUs (AMD EPYC), summing to 2.1 min.", "r²SCAN+rVV10 single point, 6 runs (63 atoms): from 27 s (9 k-points) to 78 s (9 k-points, spin-polarised) on 16 vCPUs (AMD EPYC), summing to 5.7 min.", "r²SCAN+rVV10 single point, 2 runs (4 atoms): 8 s (144 k-points) and 10 s (512 k-points) on 4 vCPUs (AMD EPYC).", "Together these used 2.3 vCPU-hours.", "Its runs, timed or not, include those on the perfect crystal, but not any shared ones behind its element's energy."]}}